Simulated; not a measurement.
{"formula": "ZnSn2O5", "space_group": "Cmcm", "property": "point defect", "of": {"defect": "Zn vacancy"}, "method": {"name": "HSE06 supercell at one k-point, with the atoms held where r²SCAN left them after a search in PBEsol, and corrected for its size", "program": "VASP 6.6.1, with our DFT code for the band gap and the permittivities, and pydefect 0.10.1 for the correction", "known_error": "This sort of defect wasn't checked systematically, but donors' levels deeper than 0.1 eV were 0.3 eV from measured ones on average, and anion vacancies' 0.5 eV; it binds localised holes less deeply than our study in r²SCAN, by up to 2 eV in the widest gaps."}, "notes": ["Charges from +2 to −2 were calculated, in a supercell of 80 atoms whose images lie 10.3 Å apart. There, at one mean-value k-point, away from Γ, VASP relaxed 37 defect structures with PBEsol, and then, with r²SCAN, the best at each charge that the defect held. A relaxation stops, often at its first step in the second functional, once it is predicted to gain under 4 meV more in the first or 8 meV in the second, and that gain is counted. One that runs out of steps may have up to 50 meV left. The size correction (after Kumagai and Oba) uses a static permittivity of 9.2 to 15.7 by axis.", "VASP then ran HSE06 on six of the defect's structures and on the perfect cell, with the atoms held. Those are the states that were stable in r²SCAN or might become so, and the hybrid hasn't tested any other charge. The valence-band top is the perfect cell's highest level, moved by r²SCAN's step from its k-point to the true top, and the gap of 2.7 eV is HSE06's by our DFT code. These values leave out spin–orbit coupling, which hardly changes the ground state's gap.", "Only the nearest neighbours are listed, so longer bonds may be left out.", "The remaining notes are on the crystal's structure and ground state.", "The gap of an oxide of Zn, Cd, In or tetravalent Sn in r²SCAN is often half the real one."], "caution": "Some of these results are doubtful; see the notes after them.", "structure": {"cell": {"a": 3.937, "b": 10.326, "c": 10.28}, "sites": [["Zn", "4c", 0, 0.1823, 0.25], ["Sn", "8f", 0, 0.1368, 0.567], ["O", "4c", 0, 0.7752, 0.25], ["O", "8f", 0, 0.0513, 0.1135], ["O", "8f", 0, 0.3076, 0.06]], "relaxed_in": "r²SCAN", "starting_structure": "a calculated one from the Alexandria database"}, "values": {"host_band_gap_eV": 2.74, "stable_charges": [2, 0, -2], "further_charges_may_be_stable": true, "transition_levels": [{"charges": "+2/0", "above_valence_band_eV": 0.4, "below_conduction_band_eV": 2.34}, {"charges": "0/-2", "above_valence_band_eV": 1.67, "below_conduction_band_eV": 1.07}]}, "ground_state": {"method": "r²SCAN", "program": "our DFT code", "energy_above_hull_meV_per_atom": 85, "magnetic_order": "none"}, "notes_on_the_results": {"notes": ["As the Fermi level rises through the gap, the defect's charge goes from +2 to 0, then −2. (+2/0) lies 0.40 eV above the valence-band top and 2.34 eV below the conduction-band bottom. It takes more than one electron at once (negative U), and there the charge +1 lies 1.96 eV higher. (0/−2) lies 1.67 eV above the valence-band top and 1.07 eV below the conduction-band bottom. It takes more than one electron at once (negative U), and there the charge −1 lies 0.19 eV higher.", "Counting from the valence-band top, the study from r²SCAN's energies, in the same gap, has (+2/0) at 0.33 eV; (0/−1) unsettled at 1.42 eV; (−1/−2) at 1.75 eV. That study's energy at a charge of −1 isn't plain r²SCAN's, whose self-interaction tends to spread a carrier. The trapped hole's energy is taken from its orbital, as calculated in the same structure without that carrier.", "At a charge of −2, its 6 nearest O (at first 1.95 to 2.34 Å away) move by up to 0.3 Å outwards. At a charge of 0, its 6 nearest O (at first 1.95 to 2.34 Å away) move by up to 0.4 Å outwards and 0.1 Å inwards, and two O have formed a bond of 1.50 Å. At a charge of +2, one O atom nearby moves 3.2 Å, into the empty site, and then has 2 O at 1.47 Å.", "At a charge of +2, HSE06 leaves a force of 1.6 eV/Å, net of any in the perfect cell, on an atom, so that state might gain up to some tenths of an eV by relaxing. With self-interaction taken out, the study in r²SCAN traps a hole 1.75 eV from the valence-band top, at a charge of −1. Methods can differ by half an eV or more on such a carrier, even on one structure.", "At a charge of +1 at least one starting structure didn't settle, or rearranged the whole cell, and is left out. At a charge of 0 or above, the vacancy's holes can bond the anions around it in many ways. So further starting structures brought those anions together, or moved one towards the empty site. The most promising new structures, if any, were also relaxed in r²SCAN, and count where it finds them clearly lower. A still lower one isn't ruled out.", "The study in r²SCAN has these doubts, which the hybrid hasn't tested. With the Fermi level at the valence-band top, Sn on Zn's site and a distant vacancy of Sn together cost 0.8 eV less, so there this vacancy may turn into such a pair.", "In the study in r²SCAN, the last hole at a charge of +2 is bound hardly more deeply, if at all, than one that traps itself in the perfect crystal, which gains 0.37 eV with its self-interaction avoided. So it may belong or pass to the host, and that charge may not be stable. HSE06 often makes so wide a gap too narrow, by a few tenths of an eV or, in the widest, by over 2 eV, so levels may lie further from one edge or both than is given, and one just inside the true gap may be missed."]}, "run_times": {"this_property": ["Our DFT code, r²SCAN single point (16 atoms, 48 k-points): 11 s on 4 vCPUs (Intel Xeon Platinum 8259CL).", "Our DFT code, HSE06 single point with band energies (16 atoms, 81 k-points, bands at 3 k-points): 83 s on 16 vCPUs (Intel Xeon).", "Our DFT code, r²SCAN single point with band energies (16 atoms, 96 k-points, bands at 4 k-points): 12 s on 4 vCPUs (Intel Xeon 6975P-C).", "Our DFT code, r²SCAN DFPT Γ-point phonons, permittivity and Born charges with their ground state (16 atoms, 80 k-points, further k-points of its own for the field's response): 6.0 min on 4 vCPUs (Intel Xeon Platinum 8488C).", "pydefect, finite-size charge corrections, 42 runs: 2 to 6 s each on 4 vCPUs (AMD EPYC), summing to 2.2 min.", "Its runs, timed or not, include those on the perfect crystal, and the semilocal search for the defect's structures."]}}